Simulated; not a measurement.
{"formula": "Tl2Mn(SeO4)2·6H2O", "space_group": "P2_1/c", "property": "band gap and magnetic moments under pressure", "method": {"name": "r²SCAN+U (U = 1.7 eV on Mn), from cells of slightly less and more volume with the shape and atoms relaxed, at 0 K", "program": "dft", "known_error": "In our tests of r²SCAN on nine mostly stiff crystals without moments, the gap's dE/d ln V was on average 1.0 eV from the measured one and its dE/dP 7 meV per GPa, though a soft crystal's error per GPa can be many times that, and those tests say nothing of a magnet's slopes."}, "notes": ["The slopes leave out spin–orbit coupling, which can change them.", "The remaining notes are on the crystal's structure and ground state.", "In our tests on oxides of divalent Mn or Ni, the gap in r²SCAN with a U was mostly too narrow, by up to 1.8 eV.", "With spin–orbit coupling a gap in r²SCAN+U is usually too narrow, so it needn't be nearer the real one than the gap without.", "r²SCAN+U can choose the wrong magnetic order, or give one to a crystal that really has none."], "caution": "The crystal's structure or ground state is in some doubt; see the notes after the results.", "structure": {"cell": {"a": 6.339, "b": 12.655, "c": 9.39, "beta": 104.95}, "sites": [["Tl", "4e", 0.3485, 0.1564, 0.6412], ["Mn", "2a", 0, 0, 0], ["H", "4e", 0.0015, 0.1907, 0.8526], ["H", "4e", 0.0685, 0.6016, 0.7678], ["H", "4e", 0.1041, 0.1234, 0.2546], ["H", "4e", 0.3242, 0.0867, 0.2205], ["H", "4e", 0.3367, 0.6449, 0.5226], ["H", "4e", 0.3458, 0.5613, 0.4009], ["Se", "4e", 0.266, 0.6324, 0.0877], ["O", "4e", 0.0316, 0.6755, 0.1128], ["O", "4e", 0.0302, 0.1171, 0.8299], ["O", "4e", 0.1732, 0.1084, 0.1748], ["O", "4e", 0.2262, 0.5643, 0.9343], ["O", "4e", 0.3037, 0.5708, 0.4935], ["O", "4e", 0.3908, 0.555, 0.2258], ["O", "4e", 0.4285, 0.7337, 0.0835]], "relaxed_in": "r²SCAN+U (U = 1.7 eV on Mn)", "starting_structure": "a calculated one from the Open Quantum Materials Database"}, "values": {"gap_slope_with_pressure_meV_per_GPa": -70.4, "gap_slope_with_log_volume_eV": 1.66, "least_direct_gap_slope_with_log_volume_eV": 1.66, "log_moment_slope_with_log_volume": 0.0, "hydrostatic_bulk_modulus_GPa": 23.6}, "ground_state": {"method": "r²SCAN+U", "program": "dft", "energy_above_hull_meV_per_atom": 3, "band_gap_eV": 3.27, "band_gap_with_spin_orbit_eV": 3.12, "magnetic_order": "ferromagnetic", "kind_of_order_is_decided_in_this_method": false}, "notes_on_the_results": {"notes": ["With 2% less and more volume (steps of 0.02 in ln V), and the shape and atoms relaxed, in the same magnetic order, the pressure changes by +0.51 and −0.44 GPa, which is a bulk modulus of 23.6 GPa. Each 1% of volume changes a by 0.49%, b by 0.27% and c by 0.15%, and the angles too.", "The r²SCAN+U gap changes by −32 meV when squeezed and by +35 meV when stretched, so dE/d ln V is 1.66 eV and dE/dP is −70.4 meV per GPa.", "The gap stays direct, so the least direct gap has nearly the same slope.", "The integral of the spin density's size, which is 0.16 μB per atom, changes by 0.00% when squeezed and by 0.00% when stretched, so d ln m/d ln V is 0.00. The net moment doesn't change.", "The remaining notes are on the crystal's structure and ground state.", "The magnetic order is undecided, since the lowest states are too close to rank with confidence.", "The ground state's band edges weren't searched for again with spin–orbit coupling, so its gap with that may be too wide."]}, "run_times": {"this_property": ["r²SCAN+U relaxation in a fixed cell, 9 runs (62 atoms, 63 k-points, spin-polarised): from 90 s (1 step) to 3.5 min (5 steps) on 16 vCPUs, summing to 24 min.", "r²SCAN+U single point with band energies, 3 runs (62 atoms, 63 k-points, bands at 36 k-points, spin-polarised): 2.4 to 2.6 min each on 16 vCPUs (Intel Xeon), summing to 7.4 min.", "Together these used 8.4 vCPU-hours."]}}